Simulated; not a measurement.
{"formula": "Sc3MgNi8", "space_group": "R3m", "property": "plasma frequency and Fermi velocity", "method": {"name": "r²SCAN", "program": "The DFT code and BoltzTraP2 26.3.1", "known_error": "In our tests on 28 metals, its plasma frequencies missed the measured ones by 13% in the median and were mostly too high, most of all in the magnets Fe and FeSn, at 1.7 and 2.6 times the measured."}, "notes": ["BoltzTraP2 interpolated the bands from 144 irreducible k-points. The sums over the Fermi surface are at 300 K, without spin–orbit coupling. The plasma frequency is Drude's, unscreened. All electrons are taken to have one mean free path λ, which isn't calculated. Correlations that make electrons heavier are left out."], "values": {"plasma_frequency_eV": 3.15, "rms_fermi_velocity_1e5_m_per_s": 2.98, "resistivity_times_mean_free_path_1e-16_ohm_m2": 15.3, "lowest_plasma_frequency_eV": 3.11, "highest_plasma_frequency_eV": 3.22, "resistivity_times_mean_free_path_along_best_axis_1e-16_ohm_m2": 14.7, "resistivity_times_mean_free_path_along_worst_axis_1e-16_ohm_m2": 15.6}, "structure": {"cell": {"a": 4.819, "c": 23.647}, "sites": [["Sc", "3a", 0, 0, 0], ["Sc", "3a", 0, 0, 0.1269], ["Sc", "3a", 0, 0, 0.5066], ["Mg", "3a", 0, 0, 0.6293], ["Ni", "3a", 0, 0, 0.3153], ["Ni", "3a", 0, 0, 0.8155], ["Ni", "9b", 0.1669, 0.8331, 0.3992], ["Ni", "9b", 0.1677, 0.8323, 0.8987]], "relaxed_in": "r²SCAN", "starting_structure": "a calculated one from the Alexandria database"}, "ground_state": {"method": "r²SCAN", "program": "dft", "energy_above_hull_meV_per_atom": 1, "magnetic_order": "none"}, "notes_on_the_results": {"notes": ["The plasma frequency is 3.11 eV in the ab plane and 3.22 along c, with a root mean square of 3.15. On their own k-mesh, these sums have 0.56 states per eV and atom at the Fermi level.", "The resistivity times λ is 15.6 × 10⁻¹⁶ Ω m² in the ab plane and 14.7 along c, with a harmonic mean of 15.3."]}, "run_times": {"this_property": ["r²SCAN single point with band energies (12 atoms, 256 k-points, bands at 58 k-points): 27 s on 4 vCPUs (AMD EPYC).", "r²SCAN single point with band energies, 2 runs (12 atoms, 256 k-points): 18 s (bands at 144 k-points) and 36 s (bands at 320 k-points) on 16 vCPUs (AMD EPYC).", "BoltzTraP2, band interpolation and Boltzmann transport, 2 runs (12 atoms, 10 bands): 5 s (58 irreducible k-points) and 5 s (144 irreducible k-points) on 4 vCPUs (AMD EPYC).", "Together these used 17 vCPU-minutes."]}}